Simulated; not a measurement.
{"formula": "Sr7Sn3O2", "space_group": "Cmmm", "property": "band gap", "method": {"name": "HSE06, without phonons or spin–orbit coupling, but for the values that name the coupling", "program": "dft", "known_error": "In our tests HSE06 closed several narrow gaps, of up to 0.3 eV, and an optical one of 0.75 eV. A zero can also be false where the real crystal has a lower symmetry."}, "notes": ["The calculation keeps the crystal's symmetry, so it could miss a gap that needs orbitals or charges to order, or atoms to pair."], "values": {"band_gap_eV": 0.0, "band_gap_with_spin_orbit_eV": 0.0}, "structure": {"cell": {"a": 5.206, "b": 25.895, "c": 5.052}, "sites": [["Sr", "2a", 0, 0, 0], ["Sr", "4i", 0, 0.2011, 0], ["Sr", "4i", 0, 0.3995, 0], ["Sr", "4j", 0, 0.0983, 0.5], ["Sn", "2c", 0.5, 0, 0.5], ["Sn", "4j", 0, 0.3074, 0.5], ["O", "4i", 0, 0.0994, 0]], "relaxed_in": "r²SCAN", "starting_structure": "a calculated one from the Alexandria database"}, "ground_state": {"method": "r²SCAN", "program": "dft", "energy_above_hull_meV_per_atom": 99, "band_gap_eV": 0.0, "band_gap_with_spin_orbit_eV": 0.0, "magnetic_order": "none"}, "notes_on_the_results": {"notes": ["When HSE06 is made self-consistent with spin–orbit coupling, there is still no gap."]}, "run_times": {"this_property": ["HSE06 single point with band energies (12 atoms, 60 k-points, bands at 10 k-points): 3.3 min on 16 vCPUs (AMD EPYC).", "r²SCAN+SOC single point with band energies (12 atoms, 80 k-points, with a search for the band edges over many further k-points): 54 s on 16 vCPUs (AMD EPYC).", "HSE06+SOC single point with band energies (12 atoms, 60 k-points, bands at 3 k-points): 47 min on 32 vCPUs (AMD EPYC).", "Together these used 26 vCPU-hours."]}}